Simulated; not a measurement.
{"formula": "FrAuNpTe3", "space_group": "Cmcm", "property": "refractive index and optical absorption", "method": {"name": "r²SCAN+rVV10 by independent particles, moved to HSE06's gap, without excitons, local fields, phonons or spin–orbit coupling", "program": "dft", "known_error": "We have no test on magnets, and in our tests on 54 other crystals with direct gaps over 1.2 eV, it missed the refractive index measured below the gap by 3% on average."}, "notes": ["Spin–orbit coupling, which is left out, splits a partly filled f shell, and may change the gap and this spectrum markedly.", "The onsets share the error of HSE06's gap. We have no test on such magnets, and in our tests on four magnetic dioxides of actinides HSE06 missed the measured gap by 0.3 eV on average.", "The remaining notes are on the crystal's structure and ground state.", "Nearly all the compounds of Fr from which the hull is built are copies of like elements' compounds, so a missing competing phase is likelier than usual.", "A partly filled 5f shell has several states in r²SCAN, and a calculation can end in one that is up to 0.1 eV per atom above the lowest, with another gap and another ranking of the magnetic orders.", "The ground state's moments on neptunium are the spins alone, without the orbital moments that spin–orbit coupling brings. The real moments on neptunium, and their order, may be quite different, or they may vanish.", "With moments on an open 5f shell, the gap in r²SCAN+rVV10 was typically one to two thirds of HSE06's in our tests, both without spin–orbit coupling, which may narrow them.", "r²SCAN+rVV10 can choose the wrong magnetic order, or give one to a crystal that really has none."], "caution": "The crystal's structure or ground state is in some doubt; see the notes after the results.", "structure": {"cell": {"a": 4.414, "b": 17.074, "c": 11.415}, "sites": [["Fr", "4c", 0, 0.251, 0.25], ["Au", "4c", 0, 0.5379, 0.25], ["Np", "4a", 0, 0, 0], ["Te", "4c", 0, 0.938, 0.25], ["Te", "8f", 0, 0.3776, 0.5462]], "relaxed_in": "r²SCAN+rVV10", "starting_structure": "a guess, made by putting other elements into another crystal's structure, with its cell estimated from like compounds, by learned potentials and a fit to DFT's volumes"}, "values": {"refractive_index_at_long_wavelengths": 2.9, "electronic_permittivity": 8.4, "refractive_index_at_589_nm": 2.97, "refractive_index_at_589_nm_by_polarisation": {"along a": 3.31, "along b": 2.74, "along c": 3.03}, "birefringence_at_long_wavelengths": 0.495, "birefringence_at_589_nm": 0.571, "abbe_number": null, "onset_of_direct_absorption_at_1_per_μm_eV": 1.51, "onset_above_band_gap_eV": 0.41, "onset_of_direct_absorption_at_10_per_μm_eV": 1.65, "direct_absorption_at_589_nm_per_μm": 17, "efficiency_of_an_ideal_solar_cell_0.5_μm_thick_by_direct_absorption_percent": 21.6}, "ground_state": {"method": "r²SCAN+rVV10", "program": "dft", "energy_above_hull_meV_per_atom": 0, "magnetic_order": "antiferromagnetic"}, "notes_on_the_results": {"notes": ["Every transition is moved up by 0.67 eV, which makes the least direct gap 1.30 eV, as in HSE06. The band gap in HSE06 is 1.10 eV, and without phonons nothing is absorbed between the two.", "The transition across r²SCAN+rVV10's least direct gap is forbidden or nearly so: its Kane energy 2|p|²/m is under 0.01 eV. The first transition at that point whose mean Kane energy is 1 eV or more lies 1.84 eV higher.", "Some polarisation reaches 1 per μm at 1.47 eV, and at 1.56 eV all of them do, a spread of 0.09 eV. By axis, it is first reached at 1.47 eV along a, 1.56 eV along b and 1.54 eV along c.", "Up to 8 eV, the mean ε₂, smoothed by 0.1 eV, has peaks of 5.4 at 1.9 eV, 8.9 at 4.2 eV and 6.7 at 6.4 eV.", "Light of 589 nm lies above the direct gap, so the index there is the real part of a complex one, which we haven't tested and which can change fast with the wavelength. The mean index doesn't rise from 656 nm to 486, where it is 3.13 and 2.80, so it has no Abbe number.", "Sunlight (AM1.5G) offers 44.2 mA/cm² above the band gap of 1.10 eV, of which a film 500 nm thick on a mirror, with no reflection at its front, absorbs 29.4 by direct transitions. With only the radiative loss of a perfect absorber with that gap, a film's efficiency would be 21.6%. That is as uncertain as the absorption near the edge.", "The shift exceeds the gap that it corrects, so the strength of the absorption near the edge is uncertain. Where that absorption is strong, the index is uncertain too, even at long wavelengths. In a magnet one shift for all transitions is crude, and those within an ion's own shell, which colour many such crystals, are missing. With Np, spin–orbit coupling could lower the edge by anything from almost nothing to about 1.2 eV, and no value from this spectrum is corrected for that. If p, d or f levels of Au, Np and Te form a band edge, spin–orbit coupling mixes them, which can brighten a weak or forbidden transition, though not one that parity forbids, and can shrink the spread between polarisations. r²SCAN+rVV10 misplaces the f levels of Np, so the transitions from or to them are unreliable.", "The remaining notes are on the crystal's structure and ground state.", "The ground state's band edges weren't searched for again with spin–orbit coupling, so its gap with that may be too wide."]}, "run_times": {"this_property": ["HSE06 single point with band energies, 2 runs (24 atoms, 6 k-points, bands at 3 k-points, spin-polarised): 27 to 49 min each on 32 vCPUs (Intel Xeon).", "PBEsol+U single point, 2 runs (24 atoms, 4 k-points, spin-polarised): 3.7 to 9.4 min each on 4 vCPUs (Intel Xeon).", "PBEsol+U search for the lowest filling of the orbitals (24 atoms, 4 k-points, spin-polarised, light settings): 6.7 min on 4 vCPUs (Intel Xeon).", "r²SCAN+rVV10 single point with independent-particle optics, with its SCF unconverged, 2 runs (24 atoms, 96 k-points, spin-polarised): 17 min (1 k-point for the optics, 89 empty bands) and 20 min (194 empty bands) on 16 vCPUs (Intel Xeon).", "r²SCAN+rVV10 single point with independent-particle optics (24 atoms, 96 k-points, 194 empty bands, k·p interpolation between the k-points, spin-polarised): 2.5 h on 16 vCPUs (Intel Xeon).", "r²SCAN+rVV10 single point with independent-particle optics (24 atoms, 96 k-points, 1 k-point for the optics, 89 empty bands, spin-polarised): 17 min on 32 vCPUs (Intel Xeon).", "Together these used 102 vCPU-hours."]}}